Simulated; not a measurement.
{"formula": "Rb2SrThS4", "space_group": "P2/m", "property": "band gap", "method": {"name": "HSE06, without phonons or spin–orbit coupling, but for the values that name the coupling", "program": "dft", "known_error": "In our tests on 150 semiconductors to which it gave 1 to 4 eV, HSE06 missed the measured gap by 0.3 eV on average, and was up to about 1 eV too narrow in ionic ones."}, "notes": ["The change that spin–orbit coupling makes to the gap is from HSE06 made self-consistent with it.", "Coordinates of k are in the reciprocal axes of the conventional cell."], "structure": {"cell": {"a": 7.405, "b": 4.277, "c": 7.987, "beta": 107.87}, "sites": [["Rb", "1a", 0, 0, 0], ["Rb", "1e", 0.5, 0.5, 0], ["Sr", "1f", 0, 0.5, 0.5], ["Th", "1g", 0.5, 0, 0.5], ["S", "2m", 0.2556, 0, 0.701], ["S", "2n", 0.2831, 0.5, 0.3007]], "relaxed_in": "r²SCAN+rVV10", "starting_structure": "a calculated one from the Alexandria database"}, "values": {"band_gap_eV": 3.2, "gap_type": "indirect, but nearly direct", "valence_top_at": "zone-boundary point k = (0.5, 0, −0.5)", "conduction_bottom_at": "Γ", "least_direct_gap_eV": 3.23, "least_direct_gap_at": "Γ", "band_gap_with_spin_orbit_eV": 3.2, "least_direct_gap_with_spin_orbit_eV": 3.22}, "ground_state": {"method": "r²SCAN+rVV10", "program": "dft", "energy_above_hull_meV_per_atom": 1, "band_gap_eV": 2.67, "band_gap_with_spin_orbit_eV": 2.67, "magnetic_order": "none"}, "run_times": {"this_property": ["HSE06 single point with band energies (8 atoms, 48 k-points, bands at 6 k-points): 13 s on 16 vCPUs (AMD EPYC).", "HSE06 single point (8 atoms, 16 k-points): 12 s on 16 vCPUs (AMD EPYC).", "HSE06+SOC single point (8 atoms, 16 k-points): 37 s on 16 vCPUs (AMD EPYC).", "Together these used 17 vCPU-minutes."]}}